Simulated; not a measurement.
{"formula": "Mg4ZrN4", "space_group": "P-1", "property": "elastic stiffness", "method": {"name": "r²SCAN, from the stresses under strains of about 1% with the atoms relaxed, at 0 K", "program": "dft", "known_error": "In our tests of r²SCAN on semiconductors and insulators without moments, the bulk modulus was typically 6% from the measured one (167 crystals), and the shear modulus 4%, mostly too high (57)."}, "notes": ["The constants are the independent ones, in Voigt's notation, with x along a and y in the plane of a and b.", "The first three moduli are a polycrystal's, as Hill's means of Reuss's and Voigt's bounds, and they give the sound speeds and the Debye temperature. The hydrostatic bulk modulus is a single crystal's, in the limit of zero pressure. The minimum conductivity is Cahill's estimate of what vibrations alone would carry in the same solid fully disordered, at high temperature, and isn't the crystal's.", "An elastically stable crystal can still have unstable vibrations.", "The remaining notes are on the crystal's structure and ground state.", "The gap in r²SCAN is typically 20 to 30% too narrow, by our tests."], "structure": {"cell": {"a": 5.596, "b": 5.639, "c": 8.385, "alpha": 70.53, "beta": 81.18, "gamma": 67.37}, "sites": [["Mg", "2i", 0.2175, 0.3341, 0.2824], ["Mg", "2i", 0.2402, 0.5535, 0.9287], ["Mg", "2i", 0.2445, 0.9963, 0.0808], ["Mg", "2i", 0.2572, 0.7359, 0.5003], ["Zr", "2i", 0.2306, 0.1092, 0.7172], ["N", "2i", 0.0056, 0.0846, 0.3043], ["N", "2i", 0.0219, 0.3168, 0.8826], ["N", "2i", 0.3465, 0.3388, 0.4947], ["N", "2i", 0.4952, 0.8009, 0.8993]], "relaxed_in": "r²SCAN", "starting_structure": "a calculated one from the Materials Project"}, "values": {"bulk_modulus_GPa": 113, "shear_modulus_GPa": 56.8, "young_modulus_GPa": 146, "poisson_ratio": 0.29, "elastically_stable": true, "elastic_constants_GPa": {"C11": 216, "C12": 47.6, "C13": 80.2, "C22": 230, "C23": 50.1, "C33": 227, "C44": 41.0, "C55": 56.5, "C66": 63.6, "C14": 1.1, "C15": 2.2, "C16": -28.0, "C24": -8.0, "C25": 3.4, "C26": -14.8, "C34": 11.5, "C35": 11.6, "C36": 29.5, "C45": 22.4, "C46": 5.0, "C56": 0.0}, "density_g_per_cm3": 3.53, "hydrostatic_bulk_modulus_GPa": 113, "bulk_modulus_bounds_GPa": [113, 114], "shear_modulus_bounds_GPa": [48.4, 65.2], "universal_anisotropy_index": 1.7, "bulk_over_shear_modulus": 2.0, "young_moduli_along_x_y_z_GPa": [161, 207, 161], "linear_compressibilities_along_x_y_z_per_TPa": [3.12, 3.24, 2.5], "longitudinal_sound_speed_km_per_s": 7.32, "transverse_sound_speed_km_per_s": 4.01, "mean_sound_speed_km_per_s": 4.47, "debye_temperature_K": 569, "minimum_lattice_thermal_conductivity_W_per_m_K": 1.6}, "ground_state": {"method": "r²SCAN", "program": "dft", "energy_above_hull_meV_per_atom": 115, "magnetic_order": "none"}, "run_times": {"this_property": ["r²SCAN relaxation in a fixed cell for the elastic constants, 13 runs (18 atoms, 90 k-points): from 10 s (1 step) to 32 s (5 steps) on 16 vCPUs (AMD EPYC), summing to 4.0 min."]}}